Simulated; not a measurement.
{"material": "R-3c LaAlO₃(10-14), distorted by relaxation, on P4₂/mnm RuO₂(100)", "what": "A dielectric film's permittivity, and the inverse capacitance of its ideal interface, calculated in r²SCAN+rVV10", "check_against_measurements": "The interface capacitance from this method failed its check against measurements, so it is only an ideal, abrupt interface's and shouldn't be taken for a real device's. On six measured capacitors it did worse than guessing, being about 60 m²/F too low for two of amorphous Al₂O₃, for which sapphire stood in, and from 7 too low to 9 too high for the others. The permittivities were far better than guessing, but also missed the bars that were set beforehand: the static one through a few crystals with soft modes, and the electronic one narrowly.", "cell": {"method": "Both lattices are from r²SCAN+rVV10 in VASP, and the electrode is strained to fit the film. This is the pair's smallest fit, whose faces needn't be those that would grow. The learned potential PET-MAD, with D3's dispersion, relaxed 64 placings and chose the endings and how the two lie. r²SCAN+rVV10 in our DFT code then relaxed the stack to 0.01 eV/Å, within any symmetry that it nearly had, and with the electrode's last 3 Å held where that potential left it. The DFT runs have no spin. It wasn't searched for unstable modes, and nothing tests whether the two would react.", "film": {"bulk_lattice_lengths_A": [5.35, 5.35, 13.066], "atoms": 80, "thickness_between_outer_atoms_A": 20.9, "plane_at_the_interface_before_relaxing": "2 O"}, "electrode": {"bulk_lattice_lengths_A": [4.469, 4.469, 3.11], "atoms": 54, "thickness_between_outer_atoms_A": 13.4, "plane_at_the_interface_before_relaxing": "3 O", "strain_in_the_plane": "−0.8% and −2.3%"}, "shortest_distance_across": "1.93 Å, from the electrode's O to the film's Al"}, "warnings": ["Some of these results are doubtful; see the notes after them."], "definitions": "The permittivity is along the film's normal. For a film of thickness t, 1/C per area is t/(ε ε₀) plus this one interface's inverse capacitance, and a capacitor's other interface adds its own. t counts from where the film would begin if all its atoms had the density of its middle, and each Å by which that plane is moved into the film adds 11.29/ε m²/F. A negative value only means that the film acts thinner than t. The added oxide thickness is the same quantity in Å of SiO₂. The electrode's imperfect screening is included. A small part of that, the Fermi level's rise within its bands, was worked out from its levels outside the program. Here t counts from 0.28 Å above the electrode's highest atom. Our DFT code's own output counts t from the input's dielectric_boundary, midway between the two sides, and lacks that small part, so it prints another value.", "with_relaxed_ions": {"method": "r²SCAN+rVV10, on 5×4 k-points with 0.15 eV of Gaussian smearing. A charged sheet over the film draws in 3×10¹² electrons per cm², and the values come from a straight line through the potential's change in the film. The ions relax in its field, at 0 K, with the film free along its normal and in shear but clamped in its plane. Constant forces cancel those that the first relaxation left.", "program": "Our DFT code (PAW, 500 eV)", "known_error": "The permittivity was a median of 4% from measurements at room temperature, on 39 crystals, but four of the five measured above 30 came out 18 to 110% too high. The inverse capacitance failed its check, and in trials on about 40 stacks a thicker film, a tighter relaxation or an electrode's finer k-mesh moved it by up to 0.8 m²/F, but for one that then fell into another structure.", "warnings": ["Some of these results are doubtful; see the notes after them."], "errors_from_the_lines_bend_and_any_leak_alone": {"permittivity": 0.6, "inverse_capacitance_m2_per_F": 0.1}, "static_permittivity": 25.1, "inverse_interface_capacitance_m2_per_F": 1.1, "added_oxide_thickness_A": 0.4, "notes_on_the_results": {"warnings": ["The gate stack's results may be inaccurate because the permittivity varies by 2.3% near the middle of the film. Use a thicker film of one material."]}}, "with_frozen_ions": {"method": "r²SCAN+rVV10, on 5×4 k-points with 0.15 eV of Gaussian smearing. A charged sheet over the film draws in 3×10¹² electrons per cm², and the values come from a straight line through the potential's change in the film. The ions are frozen.", "program": "Our DFT code (PAW, 500 eV)", "known_error": "The permittivity was 5% too high on average, against 36 measured crystals. This inverse capacitance wasn't compared with measurements. A k-mesh twice as fine moved it by up to 0.3 m²/F on ten electrodes. VASP repeated it within 0.5 on five of the six stacks that had a value in both codes.", "errors_from_the_lines_bend_and_any_leak_alone": {"permittivity": 0.01, "inverse_capacitance_m2_per_F": 0.09}, "electronic_permittivity": 4.42, "inverse_interface_capacitance_m2_per_F": 1.2, "added_oxide_thickness_A": 0.4}, "bulk_crystal": {"method": "The dielectric response of the film's bulk crystal in r²SCAN+rVV10, along the film's normal, at 0 K and in a fixed cell", "program": "our DFT code", "known_error": "Against measurements, the electronic value was 5% too high on average (41 crystals). The static one was a median of 5% off (43), but up to 60% too high where a mode is soft, and over three times too high in rutile.", "pressure_at_this_lattice_GPa": 0.5, "static_permittivity": 26.4, "electronic_permittivity": 4.42}, "structure": {"about": "As relaxed above. The first 80 atoms are the film's.", "cell_in_the_plane_A": [[5.35, 0.0], [0.0, 7.558]], "symbols": "O O La La Al Al O O O O O O La La Al Al O O O O O O La La Al Al O O O O O O La La Al Al O O O O O O La La Al Al O O O O O O La La Al Al O O O O O O La La Al Al O O O O O O La La Al Al O O O O O Ru O O Ru O O Ru O O Ru O O Ru O O Ru O O Ru O O Ru O O Ru O O Ru O O Ru O O Ru O O Ru O O Ru O O Ru O O Ru O O Ru O O Ru O", "positions_A": "4.35 7.53 40.79; 1.02 3.74 40.79; 5.36 5.64 39.87; 0.01 1.86 39.86; 2.48 3.75 39.70; 2.89 7.52 39.70; 2.68 5.64 39.82; 2.69 1.86 39.80; 1.23 7.52 38.72; 4.14 3.76 38.72; 1.51 3.76 38.18; 3.86 7.51 38.18; 2.69 1.86 37.10; 2.69 5.64 37.09; 0.02 7.53 37.11; 5.35 3.74 37.11; 0.01 1.86 37.15; 5.36 5.64 37.10; 3.87 3.73 35.94; 1.50 7.55 35.94; 4.19 -0.01 35.59; 1.18 3.72 35.59; 5.36 5.64 34.43; 5.36 1.86 34.42; 2.67 3.75 34.43; 2.70 7.52 34.43; 2.68 5.64 34.47; 2.69 1.86 34.39; 1.22 7.49 33.23; 4.15 3.78 33.23; 1.49 3.78 32.95; 3.88 -0.07 32.95; 2.68 1.86 31.76; 2.68 5.64 31.75; 5.36 7.53 31.75; 5.36 3.74 31.75; 0.00 1.86 31.82; 5.36 5.64 31.69; 3.90 3.70 30.54; 1.47 7.58 30.54; 4.14 0.01 30.29; 1.22 3.69 30.29; 5.36 5.64 29.08; 5.36 1.85 29.08; 2.68 3.75 29.08; 2.69 7.52 29.08; 2.68 5.63 29.17; 2.69 1.86 28.99; 1.23 7.45 27.86; 4.13 3.82 27.85; 1.46 3.81 27.62; 3.91 -0.10 27.63; 2.68 1.86 26.41; 2.68 5.64 26.41; 5.36 7.53 26.40; 5.36 3.74 26.40; 0.01 1.86 26.53; 5.36 5.63 26.29; 3.92 3.65 25.16; 1.45 7.62 25.18; 4.12 0.05 24.95; 1.24 3.66 24.94; 5.34 5.61 23.75; 0.01 1.87 23.74; 2.69 3.76 23.70; 2.68 7.50 23.73; 2.68 5.63 23.90; 2.68 1.86 23.58; 1.23 7.33 22.51; 4.12 3.94 22.47; 1.42 3.92 22.17; 3.94 7.36 22.24; 2.72 1.84 21.08; 2.67 5.65 21.09; 0.07 0.01 21.05; 5.33 3.68 20.88; -0.01 1.86 21.40; 5.30 5.65 20.49; 3.79 3.48 19.90; 1.59 0.20 19.97; 0.41 5.40 6.00; 1.77 6.32 6.93; 1.67 4.51 7.78; 0.76 7.04 8.35; 4.51 6.28 9.21; 2.89 5.54 10.07; 0.21 5.54 10.64; 1.82 6.29 11.50; 1.66 4.51 12.35; 0.77 7.04 12.93; 4.50 6.30 13.78; 2.89 5.54 14.62; 0.23 5.54 15.20; 1.86 6.27 16.04; 1.68 4.47 16.86; 0.82 6.99 17.46; 4.54 6.39 18.35; 2.84 5.64 18.83; 2.19 0.36 6.00; 3.55 1.29 6.93; 3.45 7.02 7.78; 2.54 2.00 8.35; 0.94 1.24 9.21; 4.67 0.50 10.07; 1.99 0.50 10.64; 3.60 1.25 11.50; 3.44 7.04 12.35; 2.55 1.99 12.93; 0.92 1.25 13.79; 4.66 0.53 14.65; 1.99 0.50 15.22; 3.58 1.27 16.11; 3.50 7.06 16.87; 2.50 1.95 17.62; 0.80 1.15 18.41; 4.45 0.47 19.45; 3.97 2.88 6.00; 5.34 3.80 6.93; 5.23 1.99 7.78; 4.33 4.52 8.35; 2.72 3.76 9.21; 1.10 3.02 10.07; 3.77 3.02 10.64; 0.04 3.77 11.50; 5.22 2.00 12.35; 4.34 4.52 12.93; 2.72 3.77 13.77; 1.09 3.01 14.63; 3.74 3.03 15.24; 0.05 3.76 16.07; 5.19 2.01 16.96; 4.35 4.55 17.48; 2.73 3.80 18.29; 1.14 3.02 19.37"}, "notes_on_the_results": {"warnings": ["In the film's middle, bonds have changed by 0.08 Å rms and the spacing by +0.2%. So it is no longer quite the named crystal."]}, "run_times": ["structure search with the learned potential PET-MAD and D3 (134 atoms): 459 s on 16 vCPUs (AMD EPYC).", "r²SCAN+rVV10 relaxation of the stack in our DFT code (134 atoms): 659 s on 16 vCPUs (AMD EPYC).", "r²SCAN+rVV10 gating of the stack with frozen ions in our DFT code (134 atoms): 877 s on 16 vCPUs (AMD EPYC).", "r²SCAN+rVV10 gating of the stack with relaxed ions in our DFT code (134 atoms): 2,608 s on 32 vCPUs (AMD EPYC).", "r²SCAN+rVV10 dielectric response of the bulk crystal in our DFT code (10 atoms): 48 s on 16 vCPUs (AMD EPYC)."]}